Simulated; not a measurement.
{"formula": "NaUBr5", "space_group": "C2/c", "property": "magnetic ground state among collinear orders", "method": {"name": "r²SCAN+U (U = 1 eV on uranium)", "program": "dft", "known_error": "On oxides and halides of Ce and uranium we have tested it on only two measured magnets, which are too few to give its error."}, "notes": ["The moments are spins alone, and a site's is that within a sphere whose radius is about 0.4 of its atom's shortest bond.", "A label such as Br2 counts that element's sites, in the structure's order.", "The values with spin–orbit coupling rest on a further run, with no atom moved and the spins started along c. All the others leave it out. A small change in an actinide's spin doesn't show that the coupling matters little.", "The moments on uranium are the spins alone, without the orbital moment, which opposes the spin and is usually as large or larger. The real moments on uranium, and their order, may be quite different, or they may vanish.", "In our tests on UO₂, CeO₂ and CeF₃, the gap in r²SCAN+U was about 1 to 3 eV too narrow (against the measured gaps in Chen and Kaltsoyannis, J. Phys. Chem. C 126, 11426, 2022; Lukens et al., Chemical Science, 2023; and Itoh et al., Journal of Luminescence, 2009).", "With spin–orbit coupling a gap in r²SCAN+U is usually too narrow, so it needn't be nearer the real one than the gap without."], "caution": "Some of these results are doubtful; see the notes after them.", "structure": {"cell": {"a": 10.697, "b": 9.488, "c": 11.151, "beta": 115.07}, "sites": [["Na", "4e", 0, 0.0889, 0.25], ["U", "4c", 0.25, 0.25, 0], ["Br", "4e", 0, 0.7522, 0.25], ["Br", "8f", 0.0953, 0.3207, 0.133], ["Br", "8f", 0.2008, -0.0311, 0.0205]], "relaxed_in": "r²SCAN+U (U = 1 eV on uranium)", "starting_structure": "a calculated one from the Alexandria database"}, "values": {"magnetic_order": "antiferromagnetic", "kind_of_order_is_decided_in_this_method": false, "net_moment_μB_per_formula_unit": 0.0, "site_moments_μB": {"U": [1.96, -1.96], "Br2": [0.04, -0.04], "Br3": [0.04, -0.04]}, "with_spin_orbit": {"sizes_of_spin_moments_μB": {"U": 1.85}}, "without_it_on_the_same_k_points": {"sizes_of_spin_moments_μB": {"U": 1.96}}, "list_of_orders": [{"order": "spins opposed in half of the U–U pairs at 5.87 Å and all at 7.15 Å", "energy_meV_per_magnetic_atom": -2.5}, {"order": "spins opposed in half of the U–U pairs at 5.87 Å and half at 7.15 Å", "energy_meV_per_magnetic_atom": -2.3}, {"order": "spins opposed in half of the U–U pairs at 5.87 Å and none at 7.15 Å", "energy_meV_per_magnetic_atom": -1.6}, {"order": "the ground state's order (spins opposed in all of the U–U pairs at 5.87 Å and none at 7.15 Å)", "energy_meV_per_magnetic_atom": -0.8}, {"order": "parallel spins", "energy_meV_per_magnetic_atom": 0}]}, "ground_state": {"method": "r²SCAN+U", "program": "dft", "energy_above_hull_meV_per_atom": 47}, "notes_on_the_results": {"notes": ["A second start reached a lower form with another magnetic state, so the kind of order isn't decided.", "By their coarse meshes of k-points, the list's energies can be several meV off.", "The crystal's relaxation moved far from the starting structure.", "Started from a learned potential's guess instead, DFT relaxes the crystal into another form, with space group C2/c and 39.20 Å³ per atom, which is 5 meV per atom lower, and which the energy above the hull doesn't count. That form is ferromagnetic, with moments of up to 1.95 μB within atomic spheres.", "Spins are opposed in all of the U–U pairs at 5.87 Å and in none at 7.15 Å. The spins form alternating (001) layers, 5.1 Å apart. The pairs that Br bridges at over 140° are U–Br–U at 5.87 Å (179°), all opposed.", "This is the lowest state found from 13 collinear starts. The list's distances and energies, per U, are from rougher runs with fewer k-points, on the structure relaxed from parallel spins. With the full k-points, and relaxed only where that promised a gain, this state lies 0.5 meV per U below parallel spins. Relaxing this order promised next to no gain, so its structure is the one to which the parallel start relaxed. The order that is lowest in the list ends 0.2 meV per U above this one. The list leaves out further states, from −0.8 up.", "The electrons with a U may settle in several states, and this is the lowest that a search found in this cell."]}}